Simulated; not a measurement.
{"formula": "BaPdAuGa2", "space_group": "P4/nmm", "property": "Bader charges", "method": {"name": "r²SCAN, with Bader's analysis of the density", "program": "our DFT code", "known_error": "In our tests on over 100 crystals, our DFT code's and VASP's mean charges of an element differed by 0.01 e in the median, and by about 0.3 e at most, in perchlorates, where our DFT code's match a calculation with all the electrons."}, "notes": ["Sites are numbered by element in the order of the structure's list, and are given only where an element's atoms differ by 0.05 e or more.", "A Bader charge is not an oxidation state: in a salt it's usually smaller, and in an alloy it also counts how the atoms share the space.", "Our own script averages the atoms' charges, and gives any maximum of the density on a bond between two like atoms of a non-metal or metalloid to those atoms.", "Electrons between the atoms, as in an electride, count as an atom's unless the density has a maximum there.", "The values leave out spin–orbit coupling."], "values": {"mean_charges_e": {"Ba": 1.3, "Pd": -0.72, "Au": -1.14, "Ga": 0.28}, "charges_of_unlike_sites_e": {"Ga1": 0.31, "Ga2": 0.25}, "mean_basin_volumes_Å3": {"Ba": 25.2, "Pd": 22.2, "Au": 28.1, "Ga": 17.3}}, "structure": {"origin_choice": 2, "cell": {"a": 4.577, "c": 10.516}, "sites": [["Ba", "2c", 0.25, 0.25, 0.2445], ["Pd", "2a", 0.75, 0.25, 0], ["Au", "2c", 0.25, 0.25, 0.6317], ["Ga", "2b", 0.75, 0.25, 0.5], ["Ga", "2c", 0.25, 0.25, 0.8925]], "relaxed_in": "r²SCAN", "starting_structure": "a calculated one from the Open Quantum Materials Database"}, "ground_state": {"method": "r²SCAN", "program": "our DFT code", "energy_above_hull_meV_per_atom": 23, "magnetic_order": "none"}, "run_times": {"this_property": ["Our DFT code, r²SCAN single point with Bader charges (10 atoms, 384 k-points): 23 s on 4 vCPUs (AMD EPYC)."]}}